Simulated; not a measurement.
{"formula": "Cu2CdSiSe2S2", "space_group": "Fmm2", "property": "Seebeck coefficient against doping and temperature", "of": {"carriers": "electrons"}, "method": {"name": "Boltzmann equation at a constant relaxation time, on HSE06's bands with spin–orbit coupling, as our own script fitted them to its levels and r²SCAN's", "program": "The DFT code and BoltzTraP2 26.3.1", "known_error": "In our only tests with gaps over 1 eV in r²SCAN, on three oxides and TiCoSb, whose gaps reach 2.2 eV, it fell short of all 14 measured coefficients, typically by a third."}, "notes": ["BoltzTraP2 interpolated the bands from 382 k-points that symmetry leaves distinct, and misses further points near the edges by about 2 meV.", "Each mass is that of one parabolic band with as many electrons and the same conductivity or Seebeck coefficient.", "The values without an axis are for grains of all orientations side by side.", "While one sign of carrier conducts, the coefficient depends on how the relaxation time changes with energy, and not on its length. The second set of values has scattering in proportion to the density of states, which in doped crystals missed measurements by more, nearly always falling short, and sometimes had the wrong sign.", "Doping only moves the Fermi level in the static crystal's bands, which is crude at 10²¹ per cm³. Phonon drag and polarons are left out, and whether the crystal can be so doped or so heated isn't calculated.", "The remaining notes are on the crystal's structure and ground state.", "r²SCAN puts Cu's and Ag's filled d levels too high, so such a compound's gap is typically 0.6 to 1.1 eV too narrow, and can close."], "caution": "Some of these results are doubtful; see the notes after them.", "structure": {"cell": {"a": 7.89, "b": 7.926, "c": 10.578}, "sites": [["Cu", "8b", 0.25, 0.25, 0], ["Cd", "4a", 0, 0, 0.2286], ["Si", "4a", 0, 0, 0.7305], ["Se", "8c", 0, 0.2241, 0.8669], ["S", "8d", 0.2169, 0, 0.6061]], "relaxed_in": "r²SCAN", "starting_structure": "a calculated one from the Open Quantum Materials Database"}, "values": {"net_doping_per_cm3": [1e+18, 1e+19, 1e+20, 1e+21], "seebeck_coefficient_microvolt_per_K": {"300 K": [-282, -114, -31, null], "600 K": [-374, -188, -64, null], "900 K": [-433, -242, -100, null]}, "seebeck_coefficient_with_scattering_by_density_of_states_microvolt_per_K": {"300 K": [-232, -75, -9, null], "600 K": [-318, -136, -19, null], "900 K": [-370, -180, -33, null]}, "seebeck_coefficient_by_axis_microvolt_per_K": {"a": {"300 K": [-285, -116, -34, null], "600 K": [-379, -193, -70, null], "900 K": [-441, -250, -112, null]}, "b": {"300 K": [-282, -113, -28, null], "600 K": [-372, -186, -59, null], "900 K": [-428, -237, -92, null]}, "c": {"300 K": [-280, -112, -30, null], "600 K": [-372, -186, -61, null], "900 K": [-429, -238, -93, null]}}, "conductivity_over_relaxation_time_1e18_per_ohm_m_s": {"300 K": [0.14, 1.3, 10, null], "600 K": [0.13, 1.2, 9.8, null], "900 K": [0.12, 1.2, 9.5, null]}, "conductivity_over_relaxation_time_by_axis_1e18_per_ohm_m_s": {"a": {"300 K": [0.14, 1.4, 12, null], "600 K": [0.14, 1.3, 11, null], "900 K": [0.13, 1.3, 11, null]}, "b": {"300 K": [0.14, 1.3, 9.6, null], "600 K": [0.13, 1.2, 9.3, null], "900 K": [0.12, 1.1, 8.8, null]}, "c": {"300 K": [0.13, 1.3, 9.2, null], "600 K": [0.12, 1.2, 8.9, null], "900 K": [0.11, 1.1, 8.4, null]}}, "fermi_level_above_the_conduction_band_bottom_eV": {"300 K": [-0.02, 0.08, 0.34, null], "600 K": [-0.09, 0.05, 0.33, null], "900 K": [-0.2, 0.0, 0.3, null]}, "conductivity_mass_in_electron_masses": {"300 K": [0.2, 0.21, 0.28, null], "600 K": [0.22, 0.23, 0.29, null], "900 K": [0.24, 0.24, 0.3, null]}, "seebeck_mass_in_electron_masses": {"300 K": [0.19, 0.2, 0.22, null], "600 K": [0.2, 0.2, 0.23, null], "900 K": [0.21, 0.21, 0.26, null]}, "highest_power_factor_over_relaxation_time_1e10_W_per_m_K2_s": {"300 K": 1.7, "600 K": 5.3, "900 K": 13}, "doping_at_that_power_factor_per_cm3": {"300 K": 7e+18, "600 K": 2e+20, "900 K": 3e+20}, "seebeck_coefficient_at_that_power_factor_microvolt_per_K": {"300 K": -132, "600 K": -54, "900 K": -82}, "with_a_coefficient_of_at_least_100_microvolt_per_K": {"highest_power_factor_over_relaxation_time_1e10_W_per_m_K2_s": {"600 K": 4.8, "900 K": 9.5}, "doping_at_that_power_factor_per_cm3": {"600 K": 2e+19, "900 K": 1e+20}, "seebeck_coefficient_at_that_power_factor_microvolt_per_K": {"600 K": -133, "900 K": -100}}, "gap_of_these_bands_eV": 1.86}, "ground_state": {"method": "r²SCAN", "program": "dft", "energy_above_hull_meV_per_atom": 15, "magnetic_order": "none"}, "notes_on_the_results": {"notes": ["The bands are r²SCAN's, corrected by a fit to HSE06's own levels at 52 k-points. Near the edges the fit misses a point that is left out of it by about 13 meV, on average.", "The bands have a gap of 1.86 eV, against a gap of 1.09 eV in r²SCAN with spin–orbit coupling.", "Within 0.3 eV of their bottom, the conduction bands have minima at Γ (one valley). Near the valence band's top the fit misses one of HSE06's own levels by 35 meV.", "A null Seebeck coefficient at one doping is where the Fermi level would lie over 0.5 eV beyond the gap, which wasn't calculated.", "The highest power factor is sought among the dopings of 10¹⁷ to 10²¹ per cm³ that give the coefficient the carriers' own sign, and leave the Fermi level within 0.5 eV of the gap. At 600 and 900 K it is still rising at one of those limits. At 600 and 900 K its coefficient is under 100 μV/K in size, so the carriers' own conduction of heat would leave a poor thermoelectric."]}, "run_times": {"this_property": ["r²SCAN+SOC single point with band energies, 6 runs (8 atoms, 4×4×4 k-mesh): from 12 s (bands at 14 k-points) to 30 s (bands at 86 k-points) on 16 vCPUs (AMD EPYC), summing to 2.2 min.", "r²SCAN+SOC single point with band energies, 3 runs (8 atoms, 4×4×4 k-mesh): from 24 s (bands at 4 k-points) to 30 s (bands at 8 k-points) on 4 vCPUs (AMD EPYC), summing to 79 s.", "Gaussian-process model of a hybrid's correction to the bands, 4 runs: 2 to 3 s each on 4 vCPUs (Intel Xeon), summing to 11 s.", "HSE06+SOC single point with band energies, 3 runs (8 atoms, 3×3×3 k-mesh, light settings): from 81 s (bands at 13 k-points) to 2.4 min (bands at 18 k-points) on 16 vCPUs (AMD EPYC), summing to 5.3 min.", "BoltzTraP2, band interpolation and Boltzmann transport (8 atoms, 12 bands, 382 irreducible k-points): 16 s on 4 vCPUs (Intel Xeon).", "BoltzTraP2, band interpolation and search for valleys (8 atoms, 12 bands, 382 irreducible k-points): 13 s on 4 vCPUs (Intel Xeon).", "Together these used 2.1 vCPU-hours."]}}